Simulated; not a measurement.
{"formula": "SrRh6SbAs3", "space_group": "P-6m2", "property": "orbital make-up of the electronic states", "method": {"name": "r²SCAN, with Löwdin's projections of the states", "program": "our DFT code", "known_error": "In our tests on 61 crystals, our DFT code and VASP agreed within 0.05 eV on a centre and 1 point on a share nine times in ten, but another choice of orbitals often changes a share by 10 to 60% of itself, and typically moves a centre by 0.1 eV, or by 0.3 for an early metal's d and 0.7 for a metal's p."}, "notes": ["Our DFT code projects the states on free atoms' orbitals, made orthogonal by Löwdin's method, and our own script averages over energy, so counts and shares are approximate.", "A shell's centre is the mean energy of the middle 80% of its filled states, over all its element's atoms, and its marks are the means around their 10% and 90% points. Its count includes its share of the bonds, so a formally empty shell has one too.", "Energies are from the Fermi level, and states are counted down to −12 eV, or −17 for Sb 5s, Sb 5p, As 4s and As 4p. A shell may have gaps between its marks, so its centre is a mean and needn't be a level. Weight in a distant band can pull a mark far out, and the centre too.", "Densities of states are of both spins, and are converged to about 5%, except beside narrow peaks and in dips. Those at the Fermi level are averaged over about 0.1 eV, so beside a steep edge they take in its tail.", "The rest of the states lies in shells that aren't named, such as most elements' outer s, or in no orbital, as between the atoms. Most metals' empty p shells aren't projected on, so their neighbours' counts and shares take in part of that weight.", "The empty d shell of Sr is projected on for the shares, and not for the counts.", "The d shell of Sr is wide enough to take in part of the neighbours' states, so its weight at the Fermi level can be too high.", "These states are calculated without spin–orbit coupling, which would split Sb 5p."], "structure": {"cell": {"a": 7.359, "c": 3.883}, "sites": [["Sr", "1a", 0, 0, 0], ["Rh", "3j", 0.5397, 0.4603, 0], ["Rh", "3k", 0.1962, 0.8038, 0.5], ["Sb", "1c", "1/3", "2/3", 0], ["As", "3k", 0.809, 0.191, 0.5]], "relaxed_in": "r²SCAN", "starting_structure": "a calculated one from the Open Quantum Materials Database"}, "values": {"filled_shells": {"Rh 4d": {"electrons_per_atom": 8.4, "centre_eV": -2.8, "lower_mark_eV": -5.3, "upper_mark_eV": -1.1}, "Sb 5s": {"electrons_per_atom": 1.5, "centre_eV": -11.02, "lower_mark_eV": -11.7, "upper_mark_eV": -4.9}, "Sb 5p": {"electrons_per_atom": 3.1, "centre_eV": -5.21, "lower_mark_eV": -6.6, "upper_mark_eV": -2.2}, "As 4s": {"electrons_per_atom": 1.6, "centre_eV": -12.09, "lower_mark_eV": -13.1, "upper_mark_eV": -7.5}, "As 4p": {"electrons_per_atom": 3.5, "centre_eV": -4.55, "lower_mark_eV": -6.4, "upper_mark_eV": -1.6}}, "states_at_the_fermi_level_per_eV_per_atom": 0.52, "mean_states_per_eV_per_atom_in_ranges_from_the_fermi_level": {"−1.5 to 0 eV": 0.62, "−0.3 to 0 eV": 0.47, "0 to 0.3 eV": 0.48, "0 to 1.5 eV": 0.48}, "shares_at_the_fermi_level_percent": {"Rh 4d": 69, "As 4p": 18, "Sr 4d": 4, "Sb 5p": 3, "As 4s": 2, "Sb 5s": 1, "the rest": 4}, "states_at_the_fermi_level_per_eV_per_atom_of_its_element": {"Sr 4d": 0.23, "Rh 4d": 0.66, "Sb 5s": 0.029, "Sb 5p": 0.17, "As 4s": 0.03, "As 4p": 0.34}}, "ground_state": {"method": "r²SCAN", "program": "our DFT code", "energy_above_hull_meV_per_atom": 32, "magnetic_order": "none"}, "notes_on_the_results": {"notes": ["Within 1.5 eV of the Fermi level the density of states, per eV and atom and averaged over about 0.1 eV, is highest (1.48) at the lower end of that range. Within 1.5 eV of the Fermi level it is lowest (0.31) at +1.25 eV."]}, "run_times": {"this_property": ["Our DFT code, r²SCAN single point with density of states, 2 runs (11 atoms, 324 k-points, 2,057-point k-mesh for the density of states): 32 s each on 16 vCPUs (AMD EPYC).", "Of these, the runs added for the analysis of the shells (methods run: r²SCAN) used 8.5 vCPU-minutes.", "Of these, the runs added for the analysis of the Fermi level (methods run: r²SCAN) used 8.5 vCPU-minutes.", "A calculation may also rest on runs that weren't added for it."]}}